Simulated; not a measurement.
{"formula": "Cu3SbSe3", "space_group": "Pnma", "property": "relaxed structure and ground state", "method": {"name": "PBEsol", "program": "dft", "in_general": "The crystal is relaxed with density functional theory in a plane-wave PAW code, using PBEsol, a GGA functional, with spin. DFT starts from a learned potential's guess (PET-MAD or PET-OMat) where that lies near the starting structure, and from the starting structure too where the guess goes far. A few collinear magnetic orders are tried wherever a moment survives, and the relaxation keeps the starting symmetry unless such an order lowers it. All this is at 0 K, for perfectly ordered crystals, without zero-point energy, spin–orbit coupling, a Hubbard U or long-range dispersion forces."}, "structure": {"cell": {"a": 7.94, "b": 10.5, "c": 6.694}, "sites": [["Cu", "4c", 0.2059, 0.25, 0.0449], ["Cu", "8d", 0.1054, 0.0528, 0.227], ["Sb", "4c", 0.2525, 0.25, 0.615], ["Se", "4c", 0.0041, 0.25, 0.3575], ["Se", "8d", 0.1549, 0.0564, 0.8468]], "relaxed_in": "PBEsol", "starting_structure": "a measured one from the Crystallography Open Database", "before_relaxation": {"space_group": "Pnma", "cell": {"a": 7.986, "b": 10.614, "c": 6.837}, "sites": [["Cu", "4c", 0.1912, 0.25, 0.0691], ["Cu", "8d", 0.0913, 0.0427, 0.2554], ["Sb", "4c", 0.2511, 0.25, 0.6115], ["Se", "4c", 0.006, 0.25, 0.3643], ["Se", "8d", 0.1611, 0.0658, 0.8447]]}}, "values": {"volume_Å3_per_atom": 19.93, "density_g_per_cm3": 6.54, "formation_energy_eV_per_atom": -0.118, "band_gap_eV": 0.41, "least_direct_gap_eV": 0.56, "magnetic_order": "none"}, "measured": ["Measured at an unlisted temperature: a = 7.986 Å, b = 10.614 Å and c = 6.837 Å (Pfitzner, Zeitschrift für anorganische und allgemeine Chemie 621, 685, 1995; COD 1536567). The relaxed volume is 3.7% smaller. In the measured cell, the relaxed fractional coordinates put every atom within 0.25 Å of its measured place. One Sb atom's nearest Cu in the measured crystal lies at 3.16 Å, and in the relaxed one those two lie 2.90 Å apart. One Cu atom's 2 nearest Cu in the measured crystal lie at a mean of 2.66 Å, and in the relaxed one the same atoms lie at a mean of 2.53 Å. Either the calculation or the measurement may be at fault, since published coordinates are often much less sure than the cell."], "notes_on_the_results": {"notes": ["Relaxed Cu₃SbSe₃: space group Pnma, 28 atoms in the primitive cell, 19.93 Å³ per atom, 6.54 g/cm³", "Neighbours: Cu1 has 4 Se (3 at 2.46 and 1 at 2.64 Å), 2 Cu at 2.53 Å and 1 Sb at 2.90 Å [CuSe₄ tetrahedron]. Cu2 has 4 Se at 2.36 to 2.58 Å and 1 Cu at 2.53 Å [CuSe₄, with angles of 86 to 125°]. Sb has 3 Se (1 at 2.62 and 2 at 2.67 Å) and 1 Cu at 2.90 Å [SbSe₃, with angles of 99°]. Se1 has 4 Cu (2 at 2.39, 1 at 2.46 and 1 at 2.64 Å) and 1 Sb at 2.62 Å. Se2 has 4 Cu at 2.36 to 2.58 Å and 1 Sb at 2.67 Å.", "DFT ends in this structure both from the starting structure and from a learned potential's guess.", "Formation energy: −0.118 eV per atom, from fcc Cu (space group Fm-3m), rhombohedral Sb (space group R-3m) and trigonal Se (space group P3_121).", "Magnetism: no moments survive from a start with parallel spins.", "Band gap (PBEsol): 0.41 eV, indirect, from Γ to the zone-boundary point k = (0, 0.5, 0.5). The least direct gap is 0.56 eV, at a point near k = (0.18, 0, 0). Here k is in the reciprocal axes of the conventional cell."]}, "run_times": {"this_calculation": ["The learned potential PET-MAD, first guess at the structure, which DFT may not use (28 atoms): 16 s on 4 vCPUs (AMD EPYC).", "PBEsol single point, 5 runs (28 atoms): from 33 s (72 k-points) to 55 s (96 k-points) on 4 vCPUs (AMD EPYC), summing to 3.6 min.", "PBEsol relaxation, 2 runs (28 atoms): 15 s (36 k-points, 8 steps) and 15 s (24 k-points, 7 steps) on 16 vCPUs (AMD EPYC).", "PBEsol single point with band energies, 3 runs (28 atoms, 54 k-points): from 13 s (bands at 15 k-points) to 54 s (bands at 68 k-points) on 16 vCPUs (AMD EPYC), summing to 81 s.", "Together these used 45 vCPU-minutes."]}}